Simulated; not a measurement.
{"formula": "La4FeRu3As4O4", "space_group": "P-4m2", "property": "Bader charges", "method": {"name": "r²SCAN, with Bader's analysis of the density", "program": "our DFT code", "known_error": "In our tests on over 100 crystals, our DFT code's and VASP's mean charges of an element differed by 0.01 e in the median, and by about 0.3 e at most, in perchlorates, where our DFT code's match a calculation with all the electrons."}, "notes": ["Sites are numbered by element in the order of the structure's list, and are given only where an element's atoms differ by 0.05 e or more.", "A Bader charge is not an oxidation state: in a salt it's usually smaller, and in an alloy it also counts how the atoms share the space.", "Our own script averages the atoms' charges, and gives any maximum of the density on a bond between two like atoms of a non-metal or metalloid to those atoms.", "Electrons between the atoms, as in an electride, count as an atom's unless the density has a maximum there.", "The remaining notes are on the crystal's structure and ground state.", "r²SCAN can give a metal moments that are too large, or that the real one lacks, and can choose the wrong order."], "values": {"mean_charges_e": {"La": 2.01, "Fe": 0.51, "Ru": -0.22, "As": -0.62, "O": -1.35}, "charges_of_unlike_sites_e": {"Ru1": -0.26, "Ru2": -0.21, "Ru3": -0.21, "As1": -0.47, "As2": -0.77}, "mean_basin_volumes_Å3": {"La": 19.5, "Fe": 13.0, "Ru": 18.5, "As": 22.6, "O": 13.4}}, "structure": {"cell": {"a": 4.103, "c": 17.284}, "sites": [["La", "2g", 0, 0.5, 0.182], ["La", "2g", 0, 0.5, 0.6782], ["Fe", "1a", 0, 0, 0], ["Ru", "1b", 0.5, 0.5, 0], ["Ru", "1c", 0.5, 0.5, 0.5], ["Ru", "1d", 0, 0, 0.5], ["As", "2g", 0, 0.5, 0.4258], ["As", "2g", 0, 0.5, 0.9247], ["O", "2e", 0, 0, 0.2514], ["O", "2f", 0.5, 0.5, 0.2506]], "relaxed_in": "r²SCAN", "starting_structure": "a calculated one from the Alexandria database"}, "ground_state": {"method": "r²SCAN", "program": "our DFT code", "energy_above_hull_meV_per_atom": 20, "magnetic_order": "antiferromagnetic"}, "run_times": {"this_property": ["Our DFT code, r²SCAN single point with Bader charges (32 atoms, 144 k-points, spin-polarised): 5.5 min on 16 vCPUs (Intel Xeon)."]}}